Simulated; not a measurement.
{"formula": "La2Ga3Al3", "space_group": "Pm", "property": "electric field gradients and quadrupole couplings", "method": {"name": "r²SCAN", "program": "dft", "known_error": "In our tests on 74 crystals, 83 quadrupole couplings of various elements lay typically 10% from the measured ones, and within 25% four times in five, though small ones can be far off."}, "notes": ["The gradients are for atoms at rest. Vzz is the tensor's principal value of largest size. A coupling is the size of eQVzz/h, for the isotope's tabulated quadrupole moment Q (Stone, IAEA, INDC(NDS)-0833, 2021). A site's number counts its element's sites in the structure's order."], "caution": "Some of these results are doubtful; see the notes after them.", "structure": {"cell": {"a": 6.698, "b": 4.516, "c": 6.702, "beta": 119.83}, "sites": [["La", "1a", 0, 0, 0], ["La", "1b", 0.3336, 0.5, 0.6693], ["Ga", "1a", 0.5298, 0, 0.0561], ["Ga", "1a", 0.945, 0, 0.468], ["Ga", "1b", 0.8032, 0.5, 0.6154], ["Al", "1a", 0.5371, 0, 0.4656], ["Al", "1b", 0.3948, 0.5, 0.2022], ["Al", "1b", 0.8023, 0.5, 0.2068]], "relaxed_in": "r²SCAN", "starting_structure": "a calculated one from the Open Quantum Materials Database"}, "values": {"sites": {"La1": {"Vzz_1e21_V_per_m2": -2.32, "asymmetry": 0.67, "isotope": "139La", "quadrupole_coupling_size_MHz": 11.6, "highest_NQR_line_MHz": 2.36}, "La2": {"Vzz_1e21_V_per_m2": 1.48, "asymmetry": 0.67, "isotope": "139La", "quadrupole_coupling_size_MHz": 7.36, "highest_NQR_line_MHz": 1.5}, "Ga1": {"Vzz_1e21_V_per_m2": -1.19, "asymmetry": 0.9, "isotope": "69Ga", "quadrupole_coupling_size_MHz": 4.92, "highest_NQR_line_MHz": 2.77}, "Ga2": {"Vzz_1e21_V_per_m2": -1.18, "asymmetry": 0.09, "isotope": "69Ga", "quadrupole_coupling_size_MHz": 4.86, "highest_NQR_line_MHz": 2.43}, "Ga3": {"Vzz_1e21_V_per_m2": -2.18, "asymmetry": 0.31, "isotope": "69Ga", "quadrupole_coupling_size_MHz": 9.0, "highest_NQR_line_MHz": 4.57}, "Al1": {"Vzz_1e21_V_per_m2": 0.04}, "Al2": {"Vzz_1e21_V_per_m2": -0.57, "asymmetry": 0.28, "Vzz_axis": "towards a neighbouring Al", "isotope": "27Al", "quadrupole_coupling_size_MHz": 2.01, "highest_NQR_line_MHz": 0.593}, "Al3": {"Vzz_1e21_V_per_m2": -0.63, "asymmetry": 0.59, "Vzz_axis": "towards a neighbouring Al", "isotope": "27Al", "quadrupole_coupling_size_MHz": 2.24, "highest_NQR_line_MHz": 0.635}}}, "ground_state": {"method": "r²SCAN", "program": "dft", "energy_above_hull_meV_per_atom": 47, "magnetic_order": "none"}, "notes_on_the_results": {"notes": ["At Al1, a coarser mesh of k-points changes the gradient by 49%.", "By Löwdin's projections, Al1's p orbital along the axis of Vzz holds 0.68 electrons, and the two across it 0.68 each on average; Al2's p orbital along the axis of Vzz holds 0.73 electrons, and the two across it 0.67 each on average; Al3's p orbital along the axis of Vzz holds 0.71 electrons, and the two across it 0.65 each on average. These counts move charge from anions to cations, so they compare only between sites with like neighbours, and to about 0.03 electron. In our tests an imbalance of under 0.2 electron followed the gradient poorly.", "At La1, La2, Ga1, Ga2 and Ga3, a coarser mesh of k-points may change the gradient by up to a quarter, or by 0.04 × 10²¹ V/m² where it is small.", "At Al1 the asymmetry comes out as 0.87, with Vzz at 47° to its shortest bond (to Ga), and 27Al's coupling and highest NQR line as 0.14 and 0.038 MHz. Only Vzz is given as a value, and it shows only that the gradient is near zero, since in a metal so small a one may be mostly the k-mesh's noise.", "Where the asymmetry is near 1, Vzz's sign and axis say little."]}, "run_times": {"this_property": ["r²SCAN single point with electric field gradients, 2 runs (8 atoms): 17 s (1,080 k-points) and 28 s (2,352 k-points) on 16 vCPUs (AMD EPYC).", "r²SCAN single point (8 atoms, 480 k-points): 16 s on 16 vCPUs (AMD EPYC).", "Together these used 16 vCPU-minutes."]}}